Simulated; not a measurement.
{"formula": "CrPd12Ga3", "space_group": "P4/mmm", "property": "relaxed structure and formation energy", "method": {"name": "r²SCAN", "program": "dft", "known_error": "On magnetic metals in our tests, it missed measured formation enthalpies by 0.08 eV per atom and volumes by 2% on average. Its competing phases and elements may have used any of our builds. Put on one zero, their energies agreed within 0.13 meV per atom in nine of ten, but about one magnetic run in fifty ended in another state."}, "notes": ["A learned potential took the relaxation's first steps, and DFT finished it. No distortion of lower symmetry was looked for, except any that an order of spins or orbitals brings, so the crystal may be unstable against one.", "The hull is built from a list of measured and predicted phases of these elements, in the same method. Most of those were relaxed by a learned potential and then loosely by DFT, which in a few left the potential's cell as it was.", "In our tests the cohesive energies of 22 transition metals missed by 0.4 eV per atom on average, and a compound carries its elements' errors in proportion.", "The states at the Fermi level are averaged over about 0.1 eV.", "A label such as Pd1 counts that element's sites, in the structure's order.", "Our list of phases has no other structure of this formula, so none was compared.", "r²SCAN puts the magnetic metals Cr, Fe and Co too low in energy beside many of their compounds, so one that has been made can seem unstable, most of all where that element is among its competing phases. In our tests, the formation energies of CoSb, Co₂P, Zr₂Co, HfCo₂, FeGe, FeSi and Cr₃Si lay about 0.1 to 0.2 eV per atom above measured ones, but those of Pt's alloys with Cr or Fe (CrPt₃, FePt, FePt₃ and Fe₃Pt) lay about as far below.", "r²SCAN can give a metal moments that are too large, or that the real one lacks, and can choose the wrong order."], "structure": {"cell": {"a": 3.896, "c": 15.46}, "sites": [["Cr", "1a", 0, 0, 0], ["Pd", "1c", 0.5, 0.5, 0], ["Pd", "1d", 0.5, 0.5, 0.5], ["Pd", "2h", 0.5, 0.5, 0.2491], ["Pd", "4i", 0, 0.5, 0.1252], ["Pd", "4i", 0, 0.5, 0.3747], ["Ga", "1b", 0, 0, 0.5], ["Ga", "2g", 0, 0, 0.2532]], "relaxed_in": "r²SCAN", "before_relaxation": {"source": "a calculated one from the Alexandria database", "space_group": "P4/mmm", "cell": {"a": 3.92, "c": 15.656}, "sites": [["Cr", "1a", 0, 0, 0], ["Pd", "1c", 0.5, 0.5, 0], ["Pd", "1d", 0.5, 0.5, 0.5], ["Pd", "2h", 0.5, 0.5, 0.2485], ["Pd", "4i", 0, 0.5, 0.1238], ["Pd", "4i", 0, 0.5, 0.3744], ["Ga", "1b", 0, 0, 0.5], ["Ga", "2g", 0, 0, 0.2522]]}}, "values": {"formation_energy_eV_per_atom": -0.379, "energy_above_hull_meV_per_atom": 40, "cohesive_energy_eV_per_atom": 4.2, "band_gap_eV": 0.0, "states_at_fermi_level_per_eV_per_atom": 0.79, "unenhanced_sommerfeld_coefficient_mJ_per_K2_per_mol_of_atoms": 1.85, "density_g_per_cm3": 10.88, "volume_Å3_per_atom": 14.67, "magnetic_order": "antiferromagnetic", "kind_of_order_is_decided_in_this_method": true, "net_moment_μB_per_formula_unit": 0.0, "dimensions_of_bonding": 3, "is_polar": false, "nearest_neighbours_Å": {"Pd–Ga": 2.71, "Pd–Pd": 2.73, "Cr–Pd": 2.75}, "neighbours": {"Cr": "12 Pd (8 at 2.75 and 4 at 2.76 Å) [cuboctahedron]", "Pd1": "8 Pd at 2.75 Å and 4 Cr at 2.76 Å [cuboctahedron]", "Pd2 and Pd3": "8 Pd at 2.73 to 2.75 Å and 4 Ga at 2.76 Å [cuboctahedron]", "Pd4": "8 Pd (2 at 2.73, 2 at 2.75 and 4 at 2.76 Å), 2 Cr at 2.75 Å and 2 Ga at 2.78 Å [cuboctahedron]", "Pd5": "4 Ga (2 at 2.71 and 2 at 2.75 Å) and 8 Pd (4 at 2.75 and 4 at 2.76 Å) [cuboctahedron]", "Ga1 and Ga2": "12 Pd at 2.71 to 2.78 Å [cuboctahedron]"}, "shortest_distances_of_other_pairs_Å": {"Ga–Ga": 3.82, "Cr–Cr": 3.9, "Cr–Ga": 3.91}, "lowest_mixture_of_other_formulas": [{"formula": "Pd13Ga5", "space_group": "C2/m", "share_of_atoms": 0.562, "formation_energy_eV_per_atom": -0.558, "structure_is_from": "the Materials Project"}, {"formula": "CrPd3", "space_group": "Pm-3m", "share_of_atoms": 0.25, "formation_energy_eV_per_atom": -0.161, "structure_is_from": "the Materials Project"}, {"formula": "Pd5Ga", "space_group": "Pnma", "share_of_atoms": 0.188, "formation_energy_eV_per_atom": -0.351, "structure_is_by_analogy": true}], "energy_above_that_mixture_meV_per_atom": 40}, "notes_on_the_results": {"notes": ["The formation energy is relative to antiferromagnetic bcc Cr, fcc Pd (ferromagnetic in r²SCAN, unlike the real metal; the moments lower that metal by about 10 meV per Pd atom) and α-Ga."]}, "run_times": {"relaxation_and_ground_state": ["The learned potential PET-OMat, first guess at the structure, which DFT may not use (16 atoms): 12 s on 4 vCPUs (AMD EPYC).", "r²SCAN single point, 3 runs (16 atoms, spin-polarised): from 29 s (32 k-points) to 47 s (200 k-points, light settings) on 4 vCPUs (Intel Xeon), summing to 1.9 min.", "r²SCAN single point, 9 runs (spin-polarised): from 8 s (16 atoms, 256 k-points, light settings) to 84 s (32 atoms, 400 k-points) on 16 vCPUs, summing to 5.3 min.", "r²SCAN relaxation, 2 runs (spin-polarised): 45 s (16 atoms, 196 k-points, 5 steps) and 52 s (32 atoms, 100 k-points, 4 steps) on 16 vCPUs (Intel Xeon).", "r²SCAN single point with band energies (32 atoms, 400 k-points, bands at 65 k-points, spin-polarised): 2.3 min on 16 vCPUs (Intel Xeon).", "Together these used 2.6 vCPU-hours."]}}